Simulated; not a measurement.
{"material": "V₃Pt on ZnSe(110)", "family": "metallic compounds on III–V and II–VI semiconductors", "design": {"semiconductor": "ZnSe", "face": "(110)", "contact": "V3Pt"}, "name": "V₃Pt on ZnSe(110)", "semiconductor": "ZnSe", "semiconductor_face": "(110)", "contact": "V3Pt", "contact_structure": "relaxed from COD 1538794", "contact_space_group": "Pm-3n", "spin": "none, so any magnetic order is left out", "terminating_element": null, "segregated_element": null, "method": "Periodic cells of alternating semiconductor and contact, each with two interfaces and its own orientation of the contact, which takes the strain. The learned potential PET-MAD chose each cell's endings and arrangement. Our DFT code then relaxed all but the semiconductor's middle in r²SCAN (PAW, 480 eV). A barrier joins r²SCAN's Fermi level to the bulk's HSE06 band edges through the electrostatic potential in that middle, with spin–orbit coupling in the valence edge. It and the interface energy are means of the cell's two interfaces. The interface energy is against the bulk semiconductor and the strained contact, whose strain energy is the learned potential's, at the chemical potentials given, which are in the middle of any range that is left free, and against the pure element for any added atoms. That with no reservoir has each cell at the potentials that favour it least, of those that the two crystals allow. A relaxation has settled once its forces are under 0.12 eV/Å and the next step promises under 0.03 eV, or once they are under 0.35 eV/Å and two steps have gained under 0.03 eV.", "check_against_measurements": {"summary": "This method failed its comparison with measurements on such contacts. Against 47 published barriers of cleanly laid contacts on III–V crystals, nearly all pure metals and two on an antimony-covered face, it was 0.30 eV off (root mean square), and 0.19 eV too low on average. The difference between two contacts on one crystal was 0.22 eV off, which is worse than the 0.17 eV of predicting none, though the difference between two semiconductors under one metal did beat that. These compounds, the ordered alloys and interface energies are unchecked. So these values are this method's, and aren't known to be a real contact's.", "properties": {}}, "notes": ["with one cell, the barrier is that of the arrangement found, and another search could give a different one", "every interface is clean and at 0 K; the search lets the outer 3 to 4 Å of each crystal mix, which for a reactive metal can take up most or all of the contact, as that may be only 11 Å thick", "the search is short and can miss the lowest arrangement, and the barriers have no image lowering or band bending", "the k-mesh is shifted to leave out the zone's centre, so states at a band's very edge aren't sampled; a negative barrier means that the Fermi level lies in the band, and its size is rough", "VASP supplied the band edges' small steps from the k-mesh to the true extrema, and the spin–orbit shift", "the comparison with measurements above has no II–VI crystal; in a separate one, electron barriers on ZnS, ZnTe and CdTe were nearly 0.4 eV too low"], "caution": "Some of these results are doubtful; see the notes after them.", "electron_barrier_eV": 0.98, "hole_barrier_eV": 1.31, "hse06_band_gap_eV": 2.29, "interface_energy_J_per_m2": 1.03, "interface_energy_with_no_reservoir_J_per_m2": 1.98, "values_are": "means over the cells", "cells_without_a_result": 0, "barrier_standard_error_eV": 0.14, "barrier_standard_error_is": "from the 0.14 eV by which such a contact's cells usually scatter", "chemical_potentials_against_the_elements_eV": {"Zn": -0.85, "Se": -0.85, "V": -0.32, "Pt": -0.97}, "cells": [{"contact_face": "(110)", "contact_strains_percent": [2.6, 2.6], "area_angstrom2": 68.1, "formula": "Pt16Se43V52Zn35", "electron_barrier_eV": 0.98, "hole_barrier_eV": 1.31, "interface_energy_J_per_m2": 1.03, "rough_electron_barriers_at_the_semiconductors_upper_and_lower_faces_from_the_field_in_its_middle_eV": [1.04, 0.92], "k_mesh": [4, 4, 1], "largest_force_eV_per_angstrom": 0.082, "relaxation_settled": true, "thickest_mixed_layer_angstrom": 0.0, "contact_atoms": 68, "contact_atoms_over_3.6_angstrom_from_the_semiconductors": 45, "structure_from_the_learned_potential": {"lattice_angstrom": [[4.007, 5.667, 0.0], [-8.015, 5.667, 0.0], [-2.141, -0.992, 40.884]], "species": ["V", "V", "V", "V", "Pt", "Pt", "Pt", "Pt", "V", "V", "V", "V", "V", "V", "V", "V", "Se", "Se", "Se", "Zn", "Se", "Se", "Se", "Se", "Se", "Zn", "Zn", "Zn", "Zn", "Zn", "Zn", "Se", "Se", "Se", "Se", "Se", "Se", "Zn", "Zn", "Zn", "Se", "Se", "Se", "Zn", "Zn", "Zn", "Se", "Se", "Se", "Zn", "Zn", "Zn", "Se", "Se", "Se", "Zn", "Zn", "Zn", "Se", "Se", "Se", "Zn", "Zn", "Zn", "Se", "Se", "Se", "Zn", "Zn", "Zn", "Se", "Se", "Se", "Zn", "Zn", "Zn", "Se", "Se", "Se", "Zn", "Zn", "Zn", "Zn", "Zn", "Zn", "Se", "Se", "Se", "Se", "Se", "Se", "Zn", "Se", "Se", "V", "V", "V", "V", "V", "V", "V", "V", "Pt", "Pt", "Pt", "Pt", "V", "V", "V", "V", "V", "V", "V", "V", "V", "V", "V", "V", "Pt", "Pt", "Pt", "Pt", "V", "V", "V", "V", "V", "V", "V", "V", "V", "V", "V", "V", "Pt", "Pt", "Pt", "Pt", "V", "V", "V", "V", "V", "V", "V", "V"], "cartesian_positions_angstrom": [[-3.423, 10.208, -16.19], [0.588, 7.402, -16.206], [-0.415, 1.785, -16.194], [-4.389, 4.622, -16.156], [2.109, 5.201, -15.57], [-1.933, 8.143, -15.475], [-1.895, 3.991, -15.478], [-5.934, 6.694, -15.303], [-0.381, 5.949, -14.556], [0.612, 3.108, -14.51], [-3.476, 6.097, -14.468], [-4.429, 8.898, -14.443], [-1.89, 1.699, -14.059], [-3.835, 3.208, -13.876], [-7.973, 5.866, -13.849], [-5.971, 4.5, -13.781], [-1.682, 7.421, -13.084], [1.534, 5.191, -13.068], [-1.291, 3.751, -12.953], [-5.77, 7.245, -12.744], [-4.153, 5.046, -12.254], [-3.657, 9.853, -12.074], [1.999, 7.147, -10.156], [-6.044, 7.161, -10.156], [-1.989, 7.167, -9.997], [-4.048, 11.421, -9.963], [-3.99, 5.866, -9.791], [0.018, 6.003, -9.541], [-2.008, 2.762, -8.084], [-5.988, 8.512, -8.042], [-2.01, 8.509, -8.0], [-4.004, 9.934, -8.033], [-4.0, 4.238, -8.013], [-0.005, 4.198, -7.988], [-2.004, 7.084, -6.011], [-6.011, 7.084, -6.011], [-2.004, 1.417, -6.011], [-4.007, 5.667, -6.011], [-8.014, 5.667, -6.011], [0.0, 5.667, -6.011], [-4.007, 4.25, -4.007], [-4.007, 9.918, -4.007], [0.0, 4.25, -4.007], [-2.004, 8.501, -4.007], [-6.011, 8.501, -4.007], [-2.004, 2.834, -4.007], [-2.004, 7.084, -2.004], [-6.011, 7.084, -2.004], [-2.004, 1.417, -2.004], [-4.007, 5.667, -2.004], [-8.014, 5.667, -2.004], [0.0, 5.667, -2.004], [-4.007, 4.25, 0.0], [-4.007, 9.918, 0.0], [0.0, 4.25, 0.0], [-2.004, 8.501, 0.0], [-6.011, 8.501, 0.0], [-2.004, 2.834, 0.0], [-2.004, 7.084, 2.004], [-6.011, 7.084, 2.004], [-2.004, 1.417, 2.004], [-4.007, 5.667, 2.004], [-8.014, 5.667, 2.004], [0.0, 5.667, 2.004], [-4.007, 4.25, 4.007], [-4.007, 9.918, 4.007], [0.0, 4.25, 4.007], [-2.004, 8.501, 4.007], [-6.011, 8.501, 4.007], [-2.004, 2.834, 4.007], [-2.004, 7.084, 6.011], [-6.011, 7.084, 6.011], [-2.004, 1.417, 6.011], [-4.007, 5.667, 6.011], [-8.014, 5.667, 6.011], [0.0, 5.667, 6.011], [-4.018, 4.171, 7.961], [-4.013, 9.93, 8.033], [0.016, 4.269, 8.044], [-6.013, 8.496, 8.033], [-1.965, 2.833, 8.06], [-2.038, 8.458, 8.04], [-4.038, 5.982, 9.488], [-7.969, 5.872, 9.848], [-0.045, 5.825, 9.92], [-2.065, 7.131, 10.045], [-5.983, 7.185, 10.067], [2.016, 7.168, 10.161], [0.069, 4.575, 12.286], [-4.097, 10.857, 12.4], [-0.356, 8.414, 12.512], [-1.76, 1.899, 12.793], [-2.956, 5.723, 13.2], [-5.905, 7.799, 13.255], [1.896, 4.929, 13.897], [-0.066, 6.374, 13.938], [-2.07, 7.877, 14.142], [-4.012, 9.207, 14.15], [-7.602, 6.406, 14.578], [-0.459, 3.558, 14.625], [-3.498, 3.593, 14.667], [-4.614, 6.407, 14.839], [1.973, 7.125, 15.416], [-2.003, 10.032, 15.555], [-1.992, 5.644, 15.572], [-6.105, 8.562, 15.663], [-4.52, 10.694, 16.32], [-0.522, 7.883, 16.318], [0.44, 4.983, 16.324], [-3.544, 7.798, 16.424], [-6.071, 6.424, 17.235], [-2.043, 3.543, 17.173], [-4.029, 5.003, 17.226], [-0.079, 2.134, 17.189], [-5.543, 9.28, 18.048], [-1.532, 6.428, 18.012], [-2.535, 9.264, 18.025], [1.463, 6.425, 17.948], [-4.047, 7.143, 18.885], [-0.039, 4.291, 18.83], [-4.055, 11.375, 18.867], [-0.038, 8.541, 18.85], [-6.561, 7.826, 19.678], [-2.553, 4.995, 19.659], [-5.543, 5.017, 19.691], [-1.536, 2.181, 19.669], [-4.051, 9.26, 20.53], [-0.041, 6.414, 20.482], [-2.041, 7.843, 20.506], [1.958, 4.997, 20.509], [-7.552, 6.428, 21.356], [-3.542, 3.598, 21.343], [-4.552, 6.416, 21.372], [-0.551, 3.579, 21.339], [-2.044, 9.969, 22.185], [1.95, 7.12, 22.15], [-6.056, 8.54, 22.186], [-2.033, 5.725, 22.157], [-4.548, 10.67, 23.063], [-0.549, 7.842, 22.991], [-3.532, 7.872, 23.001], [0.469, 5.009, 22.964], [-6.075, 6.404, 23.864], [-2.049, 3.578, 23.784], [-4.045, 5.033, 23.806], [-0.065, 2.101, 23.822]]}, "structure_relaxed_in_r2scan": {"lattice_angstrom": [[4.007, 5.667, 0.0], [-8.015, 5.667, 0.0], [-2.143, -0.992, 40.904]], "species": ["V", "V", "V", "V", "Pt", "Pt", "Pt", "Pt", "V", "V", "V", "V", "V", "V", "V", "V", "Se", "Se", "Se", "Zn", "Se", "Se", "Se", "Se", "Se", "Zn", "Zn", "Zn", "Zn", "Zn", "Zn", "Se", "Se", "Se", "Se", "Se", "Se", "Zn", "Zn", "Zn", "Se", "Se", "Se", "Zn", "Zn", "Zn", "Se", "Se", "Se", "Zn", "Zn", "Zn", "Se", "Se", "Se", "Zn", "Zn", "Zn", "Se", "Se", "Se", "Zn", "Zn", "Zn", "Se", "Se", "Se", "Zn", "Zn", "Zn", "Se", "Se", "Se", "Zn", "Zn", "Zn", "Se", "Se", "Se", "Zn", "Zn", "Zn", "Zn", "Zn", "Zn", "Se", "Se", "Se", "Se", "Se", "Se", "Zn", "Se", "Se", "V", "V", "V", "V", "V", "V", "V", "V", "Pt", "Pt", "Pt", "Pt", "V", "V", "V", "V", "V", "V", "V", "V", "V", "V", "V", "V", "Pt", "Pt", "Pt", "Pt", "V", "V", "V", "V", "V", "V", "V", "V", "V", "V", "V", "V", "Pt", "Pt", "Pt", "Pt", "V", "V", "V", "V", "V", "V", "V", "V"], "cartesian_positions_angstrom": [[-3.41, 10.212, -16.231], [0.591, 7.406, -16.173], [-0.431, 1.792, -16.189], [-4.375, 4.595, -16.12], [2.138, 5.183, -15.594], [-1.994, 8.143, -15.488], [-1.869, 4.044, -15.466], [-5.966, 6.669, -15.349], [-0.351, 5.95, -14.585], [0.612, 3.095, -14.547], [-3.504, 6.154, -14.478], [-4.438, 8.925, -14.447], [-1.912, 1.676, -14.11], [-3.828, 3.224, -13.947], [-7.984, 5.886, -13.853], [-5.987, 4.5, -13.799], [-1.631, 7.391, -13.1], [1.512, 5.162, -13.065], [-1.324, 3.682, -12.958], [-5.706, 7.291, -12.763], [-4.184, 5.071, -12.293], [-3.664, 9.842, -12.092], [2.001, 7.151, -10.132], [-6.043, 7.173, -10.153], [-1.989, 7.158, -9.984], [-4.036, 11.439, -9.946], [-4.004, 5.882, -9.77], [0.022, 6.007, -9.516], [-2.01, 2.767, -8.076], [-5.985, 8.496, -8.051], [-2.013, 8.511, -7.999], [-4.004, 9.93, -8.027], [-4.003, 4.234, -8.005], [-0.001, 4.188, -7.975], [-2.004, 7.084, -6.011], [-6.011, 7.084, -6.011], [-2.004, 1.417, -6.011], [-4.007, 5.667, -6.011], [-8.014, 5.667, -6.011], [0.0, 5.667, -6.011], [-4.007, 4.25, -4.007], [-4.007, 9.918, -4.007], [0.0, 4.25, -4.007], [-2.004, 8.501, -4.007], [-6.011, 8.501, -4.007], [-2.004, 2.834, -4.007], [-2.004, 7.084, -2.004], [-6.011, 7.084, -2.004], [-2.004, 1.417, -2.004], [-4.007, 5.667, -2.004], [-8.014, 5.667, -2.004], [0.0, 5.667, -2.004], [-4.007, 4.25, 0.0], [-4.007, 9.918, 0.0], [0.0, 4.25, 0.0], [-2.004, 8.501, 0.0], [-6.011, 8.501, 0.0], [-2.004, 2.834, 0.0], [-2.004, 7.084, 2.004], [-6.011, 7.084, 2.004], [-2.004, 1.417, 2.004], [-4.007, 5.667, 2.004], [-8.014, 5.667, 2.004], [0.0, 5.667, 2.004], [-4.007, 4.25, 4.007], [-4.007, 9.918, 4.007], [0.0, 4.25, 4.007], [-2.004, 8.501, 4.007], [-6.011, 8.501, 4.007], [-2.004, 2.834, 4.007], [-2.004, 7.084, 6.011], [-6.011, 7.084, 6.011], [-2.004, 1.417, 6.011], [-4.007, 5.667, 6.011], [-8.014, 5.667, 6.011], [0.0, 5.667, 6.011], [-4.016, 4.158, 7.944], [-4.014, 9.928, 8.023], [0.019, 4.271, 8.04], [-6.014, 8.496, 8.031], [-1.959, 2.825, 8.065], [-2.041, 8.458, 8.038], [-4.039, 5.973, 9.467], [-7.981, 5.898, 9.811], [-0.027, 5.845, 9.913], [-2.067, 7.123, 10.028], [-5.977, 7.181, 10.056], [2.022, 7.196, 10.169], [0.106, 4.601, 12.317], [-4.106, 10.85, 12.416], [-0.358, 8.372, 12.508], [-1.732, 2.003, 12.836], [-2.951, 5.727, 13.202], [-5.881, 7.784, 13.264], [1.933, 4.944, 13.949], [-0.064, 6.389, 13.978], [-2.045, 7.9, 14.177], [-3.993, 9.236, 14.194], [-7.552, 6.388, 14.565], [-0.471, 3.592, 14.622], [-3.525, 3.62, 14.65], [-4.6, 6.409, 14.849], [1.97, 7.118, 15.47], [-1.994, 10.039, 15.591], [-1.99, 5.63, 15.599], [-6.147, 8.56, 15.671], [-4.529, 10.68, 16.288], [-0.535, 7.88, 16.304], [0.446, 5.0, 16.335], [-3.562, 7.785, 16.398], [-6.063, 6.422, 17.262], [-2.06, 3.539, 17.19], [-4.036, 5.009, 17.25], [-0.089, 2.131, 17.207], [-5.557, 9.26, 18.054], [-1.546, 6.415, 18.028], [-2.547, 9.248, 18.06], [1.468, 6.427, 17.992], [-4.052, 7.151, 18.905], [-0.05, 4.28, 18.851], [-4.069, 11.351, 18.869], [-0.05, 8.526, 18.865], [-6.572, 7.813, 19.686], [-2.566, 5.001, 19.67], [-5.544, 5.006, 19.686], [-1.553, 2.159, 19.663], [-4.059, 9.258, 20.551], [-0.048, 6.409, 20.481], [-2.05, 7.835, 20.521], [1.956, 4.991, 20.524], [-7.567, 6.421, 21.358], [-3.547, 3.597, 21.363], [-4.557, 6.407, 21.387], [-0.567, 3.564, 21.351], [-2.061, 9.957, 22.189], [1.93, 7.11, 22.156], [-6.06, 8.528, 22.183], [-2.027, 5.737, 22.16], [-4.555, 10.668, 23.031], [-0.539, 7.86, 22.988], [-3.535, 7.843, 23.012], [0.453, 5.008, 22.976], [-6.094, 6.371, 23.863], [-2.043, 3.59, 23.781], [-4.042, 5.038, 23.802], [-0.082, 2.085, 23.809]]}}], "notes_on_the_results": {"notes": ["in cell 1 the two interfaces together are rich in the semiconductor's anions, as the search could choose among a face's endings and add atoms; a real contact with fewer to draw on could have another barrier", "the search could add or remove atoms at the chemical potentials given, as if from a reservoir, and the interface energy includes what that gained; had the two crystals been their only source, with pure elements left over, the same cells would give 1.98 J/m², or less if those elements reacted in turn", "the calculated gap is 0.2 to 0.4 eV narrower than the measured one"]}, "run_times": ["structure search with the learned potential PET-MAD, 2 runs (146 to 193 atoms): 469 to 674 s each on 16 vCPUs (Intel Xeon).", "r²SCAN relaxation in our DFT code (146 atoms): 251 s on 16 vCPUs (AMD EPYC).", "r²SCAN single point in our DFT code (146 atoms): 269 s on 60 vCPUs (AMD EPYC)."]}